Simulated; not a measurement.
{"formula": "Nb2Cr3Al", "space_group": "R-3m", "property": "magnetic ground state among collinear orders", "method": {"name": "r²SCAN", "program": "dft", "known_error": "On metals of V to Ni other than oxides and halides in our tests, it told rightly whether a magnet has a net moment or is an antiferromagnet in 82 of 96, made strong magnets' net moments 14% too large on average, and gave moments to 13 of 22 that have no magnetic order. Its competing phases and elements may have used any of our builds. Put on one zero, their energies agreed within 0.13 meV per atom in nine of ten, but about one magnetic run in fifty ended in another state."}, "notes": ["r²SCAN puts the magnetic metals Cr, Fe and Co too low in energy beside many of their compounds, so one that has been made can seem unstable, most of all where that element is among its competing phases."], "values": {"magnetic_order": "none", "kind_of_order_is_decided_in_this_method": true, "net_moment_μB_per_formula_unit": 0.0}, "structure": {"cell": {"a": 4.816, "c": 12.647}, "sites": [["Nb", "6c", 0, 0, 0.3778], ["Cr", "9d", 0.5, 0, 0.5], ["Al", "3a", 0, 0, 0]], "relaxed_in": "r²SCAN", "starting_structure": "a calculated one from the Alexandria database"}, "ground_state": {"method": "r²SCAN", "program": "dft", "energy_above_hull_meV_per_atom": 142}, "notes_on_the_results": {"notes": ["No lower state came from starting with parallel or opposed spins."]}}